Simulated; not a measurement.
{"material": "I4/mmm In(001) on P-4m2 Ga₂AsP(100) [zincblende (110)]", "family": "metals on semiconductors and insulators", "design": {"substrate": "Ga2AsP", "film": "In", "fit": 1}, "method": "One abrupt interface between two stoichiometric slabs in vacuum, at 0 K, with the film strained to the substrate. Indices are on the axes of each space group's standard setting. Each crystal was relaxed beforehand in r²SCAN+rVV10 in VASP. The learned potential PET-MAD ranked its faces and endings, and with D3 chose the arrangement, and but for magnetic metals and some other magnets set the film's thinning and inner displacements and each slab's far face, which DFT holds as they are. r²SCAN+rVV10 in our DFT code (PAW, 480 eV, dipole correction) relaxed up to 6 Å on each side of the interface, and the same atoms of each slab alone, for up to three pairs of endings. The values are those of the pair with the highest work of separation less the cost of its two cuts, which is the potential's less what the bare slabs gain in DFT. Band edges are those of the unstrained bulk crystals in HSE06, plus any spin–orbit shift from r²SCAN in VASP, lined up by the atoms' potentials in each slab's middle, and followed to the interface along any field there.", "check_against_measurements": {"summary": "The barriers were compared with published measurements on 249 pairs, whatever face was measured and with a pair's two barriers related by its measured gap, and were 0.45 eV off for electrons and 0.53 for holes (root mean square), with the largest misses on wide gaps. Their differences between two substrates under one metal beat predicting none, though for electrons only narrowly without the gaps of over 5 eV, but those between two metals on one substrate didn't: they were 0.44 eV off against 0.38, though 70% of those measured at 0.2 eV or more had the right sign. The works were compared with those of 62 pairs, mostly from liquid drops on ceramics or glass and then raised by 28% (the median by which the solid metals' calculated surface energies exceed their liquids' measured surface tensions), and were 0.76 J/m² too high on average, most of all on nitrides, SiC and diamond, and their differences were worse than predicting none (1.04 against 0.54 J/m²). The dipole is unchecked. Where two metals' barriers were calculated to differ by 0.65 eV or more, the measured difference was typically a third of that, so a ranking of metals is the calculation's, and may not hold in real contacts. The 25 electron barriers that were calculated at 0.6 eV or less, with 1.5 eV or more for holes, were 0.5 eV too low on average. About a fifth of the library was added after this comparison: most of its magnets, ordered alloys and semimetals, every crystal of over 24 atoms, and those with Pr, Nd or a noble gas. Eleven electron barriers with those metals, seven of them Cr's, were then 0.77 eV off, or 0.43 without Cr on BN, which was 2.2 eV too low. Three more were stopped unfinished.", "properties": {"electron barrier": {"bar": "missed, with an error in a change of substrate of 0.63 eV, against a bar of 0.40 and 1.31 for predicting no change", "least_change_taken_as_resolved": "0.65 eV"}, "hole barrier": {"bar": "missed, with an error in a change of substrate of 0.80 eV, against a bar of 0.40 and 1.71 for predicting no change", "least_change_taken_as_resolved": "0.8 eV"}}, "failed": {"a barrier's change between two metals on one substrate": "an error of 0.44 eV, against a bar of 0.40 and 0.38 for predicting no change", "work of separation": "an error in a change of 1.04 J/m², against a bar of 0.45 and 0.54 for predicting no change"}}, "warnings": ["Under this face, Ga₂AsP's ordered cell has planes with unlike shares of As and P, where a random alloy's are alike. So its bare levels and the values belong to this ordering and ending, and needn't be the alloy's.", "Ga₂AsP is a small ordered cell, which stands for a crystal whose mixed atoms are usually disordered. Its gap and band edges may differ from a random one's by a few tenths of an eV.", "Nothing tests how far the two crystals would react in time, or whether this interface could be grown. Other faces, endings or oxygen contents can give very different values."], "caution": "Some of these results are doubtful; see the notes after them.", "substrate": {"formula": "Ga2AsP", "space_group": "P-4m2", "face": "(100)", "cells_in_the_ending": 1, "outer_planes_before_relaxing": "GaP, GaAs at 2.0 Å", "on_the_relaxed_bare_face": "each element's outermost atom lies at a depth of 0.0 Å for P, 0.5 Å for Ga and 2.1 Å for As", "hse06_gap_eV": 1.76, "r2scan_rvv10_gap_without_spin_orbit_coupling_eV": 1.45, "spin_orbit_coupling_included": true, "bare_ionisation_energy_eV": 5.4, "bare_electron_affinity_eV": 3.64}, "film": {"formula": "In", "space_group": "I4/mmm", "face": "(001)", "cells_in_the_ending": 1, "outer_planes_before_relaxing": "In, In at 2.4 Å", "note": "The lattice lengths are the unstrained crystal's, and the bare levels the strained film's.", "bare_work_function_eV": 4.06}, "fit": "6 cells of In(001) on 3 of Ga₂AsP(100), with [100] along [011], in 65.3 Å² and 102 atoms; the film is strained by +2.8% and −3.2% in the plane and +0.9% along its normal", "values": {"electron_barrier_eV": 1.18, "hole_barrier_eV": 0.58, "work_of_separation_J_per_m2": 0.91, "shortest_distance_across_A": 2.59, "interface_dipole_eV": -0.76}, "standard_errors": {}, "definitions": {"electron_barrier_eV": "The substrate's conduction edge less the Fermi level.", "hole_barrier_eV": "The Fermi level less the substrate's valence edge.", "work_of_separation_J_per_m2": "The energy to part the interface into two relaxed slabs, with the film still strained.", "shortest_distance_across_A": "The shortest distance between an atom of the substrate and one of the film.", "interface_dipole_eV": "How far joining raises the film's levels against the substrate's, from where a common vacuum level puts them."}, "search": ["the learned potential PET-MAD, with D3's dispersion, relaxed 32 placings of 2 pairs of endings, and has a work of separation of 0.99 J/m² for this one", "Ga₂AsP ends, before relaxing and in one cell of its face, in GaP, GaAs at 2.0 Å", "Ga₂AsP's indices are on its ordered cell's axes, and its (100) is the (110) face of its parent zincblende"], "other_endings": ["in the same DFT with Ga₂AsP ending in GaAs, GaP at 2.0 Å, which ranks 0.15 J/m² behind: electron barrier 1.14 eV, hole barrier 0.62 eV, dipole −0.71 eV and work of separation 0.76 J/m², with a bare ionisation energy of 5.38 eV for Ga₂AsP and In–As nearest across (its joined cell's furthest atom, of In, moved 2.13 Å; less sure, for a rearranged joined cell)"], "bonding": "shortest distance across 2.59 Å (In–P, the film's atom first); contacts within 1.17 times their covalent radii and 0.7 Å of both atoms' shortest: In–P 4.6 per nm² at 2.59–2.62 Å, In–Ga 4.6 per nm² at 2.68–2.70 Å", "structure": {"cell_A": [[3.912, 5.561, 0.0], [-7.824, 5.561, 0.0], [0.0, 0.0, 48.0]], "symbols": "Ga As Ga P Ga As Ga P Ga As Ga P Ga As Ga P Ga As Ga P Ga As Ga P Ga As Ga P Ga As Ga P Ga As Ga P Ga As Ga P Ga As Ga P Ga As Ga P Ga As Ga P Ga As Ga P Ga As Ga P Ga As Ga P Ga As Ga P Ga As Ga P In In In In In In In In In In In In In In In In In In In In In In In In In In In In In In", "substrate_atoms": 72, "positions_from_the_learned_potential_A": [[-5.87, 4.55, 7.92], [-3.91, 5.73, 7.18], [-3.91, 7.0, 9.31], [-1.95, 8.34, 9.45], [-1.95, 9.71, 11.4], [-3.91, 5.6, 11.35], [-3.91, 7.0, 13.33], [-1.96, 8.34, 13.33], [-1.96, 9.68, 15.29], [-3.91, 5.56, 15.29], [-3.91, 7.0, 17.24], [-1.96, 8.34, 17.24], [-1.96, 9.68, 19.2], [-3.91, 5.56, 19.2], [-3.91, 7.0, 21.16], [-1.96, 8.34, 21.16], [-1.96, 9.68, 23.11], [-3.91, 5.56, 23.11], [-3.92, 6.99, 25.08], [-1.96, 8.33, 25.05], [-1.95, 9.68, 26.99], [-3.92, 5.56, 27.04], [-3.92, 7.01, 28.98], [-1.98, 8.37, 28.94], [1.96, 4.55, 7.92], [0.0, 0.17, 7.18], [0.01, 1.43, 9.31], [-5.86, 8.34, 9.45], [1.96, 4.15, 11.4], [0.0, 0.04, 11.35], [0.0, 1.44, 13.33], [-5.87, 8.34, 13.33], [1.96, 4.12, 15.29], [0.0, 0.0, 15.29], [0.0, 1.44, 17.24], [-5.87, 8.34, 17.24], [1.96, 4.12, 19.2], [0.0, 0.0, 19.2], [0.0, 1.44, 21.16], [-5.87, 8.34, 21.16], [1.96, 4.12, 23.11], [0.0, 0.0, 23.11], [-0.01, 1.43, 25.06], [1.94, 2.77, 25.06], [1.93, 4.1, 27.02], [-3.93, 11.07, 26.99], [-0.02, 1.39, 28.9], [-5.9, 8.29, 28.93], [-1.96, 4.55, 7.92], [0.0, 5.73, 7.18], [0.01, 7.0, 9.31], [-1.95, 2.78, 9.45], [-1.95, 4.15, 11.4], [0.0, 5.6, 11.35], [0.0, 7.0, 13.33], [-1.96, 2.78, 13.33], [-1.96, 4.12, 15.29], [0.0, 5.56, 15.29], [0.0, 7.0, 17.24], [-1.96, 2.78, 17.24], [-1.96, 4.12, 19.2], [0.0, 5.56, 19.2], [0.0, 7.0, 21.16], [-1.96, 2.78, 21.16], [-1.96, 4.12, 23.11], [0.0, 5.56, 23.11], [0.01, 6.99, 25.08], [-1.96, 2.78, 25.05], [-1.95, 4.15, 26.97], [-0.0, 5.57, 27.07], [-0.01, 7.08, 28.97], [-1.93, 2.79, 28.86], [-4.4, 6.51, 40.82], [-2.12, 6.97, 38.45], [-4.4, 6.51, 36.09], [-2.04, 7.13, 33.59], [-3.76, 5.97, 31.42], [-1.8, 4.66, 40.82], [0.49, 5.12, 38.45], [-1.8, 4.66, 36.09], [0.44, 5.08, 34.09], [-1.61, 3.97, 31.16], [0.81, 2.8, 40.82], [-4.73, 8.82, 38.45], [0.81, 2.8, 36.09], [-4.27, 9.34, 33.58], [1.42, 3.48, 31.38], [-2.45, 9.29, 40.82], [-4.08, 4.19, 38.45], [-2.45, 9.29, 36.09], [-3.8, 3.99, 33.7], [-2.01, 9.42, 31.33], [0.16, 7.44, 40.82], [-1.47, 2.33, 38.45], [0.16, 7.44, 36.09], [-1.27, 2.08, 33.63], [0.33, 6.39, 31.51], [2.77, 5.58, 40.82], [-6.69, 6.04, 38.45], [2.77, 5.58, 36.09], [-6.03, 6.69, 33.44], [3.51, 5.84, 31.31]], "relaxed_positions_A": [[-5.87, 4.55, 7.92], [-3.91, 5.73, 7.18], [-3.91, 7.0, 9.31], [-1.95, 8.34, 9.45], [-1.95, 9.71, 11.4], [-3.91, 5.6, 11.35], [-3.91, 7.0, 13.33], [-1.96, 8.34, 13.33], [-1.96, 9.68, 15.29], [-3.91, 5.56, 15.29], [-3.91, 7.0, 17.24], [-1.96, 8.34, 17.24], [-1.96, 9.68, 19.2], [-3.91, 5.56, 19.2], [-3.91, 7.0, 21.16], [-1.96, 8.34, 21.16], [-1.96, 9.68, 23.11], [-3.91, 5.56, 23.11], [-3.92, 7.0, 25.09], [-1.95, 8.33, 25.06], [-1.95, 9.7, 26.98], [-3.91, 5.57, 27.06], [-3.9, 7.01, 29.04], [-1.97, 8.38, 28.93], [1.96, 4.55, 7.92], [0.0, 0.17, 7.18], [0.01, 1.43, 9.31], [-5.86, 8.34, 9.45], [1.96, 4.15, 11.4], [0.0, 0.04, 11.35], [0.0, 1.44, 13.33], [-5.87, 8.34, 13.33], [1.96, 4.12, 15.29], [0.0, 0.0, 15.29], [0.0, 1.44, 17.24], [-5.87, 8.34, 17.24], [1.96, 4.12, 19.2], [0.0, 0.0, 19.2], [0.0, 1.44, 21.16], [-5.87, 8.34, 21.16], [1.96, 4.12, 23.11], [0.0, 0.0, 23.11], [-0.01, 1.44, 25.06], [1.94, 2.77, 25.05], [1.94, 4.11, 27.0], [-3.93, 11.07, 26.99], [-0.02, 1.39, 28.92], [-5.89, 8.28, 28.91], [-1.96, 4.55, 7.92], [0.0, 5.73, 7.18], [0.01, 7.0, 9.31], [-1.95, 2.78, 9.45], [-1.95, 4.15, 11.4], [0.0, 5.6, 11.35], [0.0, 7.0, 13.33], [-1.96, 2.78, 13.33], [-1.96, 4.12, 15.29], [0.0, 5.56, 15.29], [0.0, 7.0, 17.24], [-1.96, 2.78, 17.24], [-1.96, 4.12, 19.2], [0.0, 5.56, 19.2], [0.0, 7.0, 21.16], [-1.96, 2.78, 21.16], [-1.96, 4.12, 23.11], [0.0, 5.56, 23.11], [0.01, 7.0, 25.08], [-1.95, 2.78, 25.05], [-1.94, 4.16, 26.96], [0.01, 5.58, 27.08], [0.01, 7.1, 28.99], [-1.92, 2.81, 28.86], [-5.33, 7.14, 41.26], [-3.05, 7.6, 38.89], [-5.33, 7.15, 36.54], [-1.89, 6.87, 33.82], [-3.75, 5.99, 31.52], [-2.72, 5.29, 41.26], [-0.44, 5.75, 38.89], [-2.72, 5.29, 36.54], [0.76, 4.81, 34.05], [-1.58, 3.88, 31.22], [-0.11, 3.44, 41.26], [-5.65, 9.46, 38.89], [-0.11, 3.44, 36.54], [-4.12, 9.13, 33.58], [1.46, 3.52, 31.32], [-3.37, 9.92, 41.26], [-5.0, 4.82, 38.89], [-3.37, 9.93, 36.54], [-3.7, 3.88, 33.75], [-1.93, 9.35, 31.36], [-0.76, 8.07, 41.26], [-2.39, 2.97, 38.89], [-0.76, 8.07, 36.54], [-1.2, 1.99, 33.8], [0.28, 6.5, 31.61], [1.84, 6.22, 41.26], [-7.61, 6.68, 38.89], [1.85, 6.22, 36.54], [-6.05, 6.59, 33.58], [3.55, 5.84, 31.35]], "largest_force_eV_per_A": 0.039}, "notes_on_the_results": {"known_limit": "Against measurements of liquid metals on crystals with a gap, this method's works of separation did worse than predicting no change. They are those of ideal, clean faces, and can be many times the measured ones, above all on diamond, SiC and nitrides. ", "warnings": ["The joined cell has rearranged, moving an atom of In in In by 2.0 Å, and another search could end elsewhere.", "The calculated cell of In differs in shape from its measured one by over 5%, so the fit and the strains may not be the real crystal's."]}, "run_times": ["structure search with the learned potential PET-MAD and D3 (102 atoms): 202 s on 16 vCPUs (Intel Xeon).", "r²SCAN+rVV10 potentials and edges of a bulk crystal in our DFT code (4 atoms): 7 s on 16 vCPUs (Intel Xeon).", "HSE06 band edges of a bulk crystal in our DFT code (4 atoms): 6 s on 16 vCPUs (AMD EPYC).", "r²SCAN+rVV10 relaxation of a slab in our DFT code, 5 runs (30 to 102 atoms): 43 to 402 s each on 16 vCPUs (AMD EPYC).", "r²SCAN+rVV10 single point of a slab in our DFT code, 5 runs (30 to 102 atoms): 23 to 306 s each on 16 vCPUs (AMD EPYC, Intel Xeon)."]}